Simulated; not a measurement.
{"formula": "Bi2Te2S", "space_group": "R-3m", "property": "band gap under pressure", "method": {"name": "r²SCAN+rVV10, from cells of slightly less and more volume with the shape and atoms relaxed, at 0 K", "program": "dft", "known_error": "In our tests of r²SCAN on nine mostly stiff crystals without moments, the gap's dE/d ln V was on average 1.0 eV from the measured one and its dE/dP 7 meV per GPa, though a soft crystal's error per GPa can be many times that."}, "notes": ["Its molecules, chains or layers are only weakly bound to one another, so the modulus, and any slope per GPa, is rough.", "The remaining notes are on the crystal's structure and ground state.", "The ground state's two gaps alone don't show whether spin–orbit coupling has inverted the bands.", "Without spin–orbit coupling, the gap in r²SCAN+rVV10 of a compound of Pb, Bi or Po can be far wider than the real one, as it is in PbTe and Bi₂Te₃.", "With spin–orbit coupling a gap in r²SCAN+rVV10 is usually too narrow, unless the bands are inverted, so it needn't be nearer the real one than the gap without."], "caution": "Some of these results are doubtful; see the notes after them.", "values": {"gap_slope_with_pressure_meV_per_GPa": -160, "gap_slope_with_log_volume_eV": 4.44, "least_direct_gap_slope_with_log_volume_eV": 4.44, "hydrostatic_bulk_modulus_GPa": 27.7}, "structure": {"cell": {"a": 4.256, "c": 30.54}, "sites": [["Bi", "6c", 0, 0, 0.3901], ["Te", "6c", 0, 0, 0.2185], ["S", "3a", 0, 0, 0]], "relaxed_in": "r²SCAN+rVV10", "starting_structure": "a measured one from the Crystallography Open Database"}, "ground_state": {"method": "r²SCAN+rVV10", "program": "dft", "energy_above_hull_meV_per_atom": 0, "band_gap_eV": 0.6, "band_gap_with_spin_orbit_eV": 0.19, "magnetic_order": "none"}, "notes_on_the_results": {"notes": ["With 2% less and more volume (steps of 0.02 in ln V), and the shape and atoms relaxed, the pressure changes by +0.62 and −0.49 GPa, which is a bulk modulus of 27.7 GPa. Each 1% of volume changes a by 0.15% and c by 0.70%.", "The r²SCAN+rVV10 gap changes by −90 meV when squeezed and by +87 meV when stretched, so dE/d ln V is 4.44 eV and dE/dP is −160.3 meV per GPa.", "The gap stays direct, so the least direct gap has nearly the same slope.", "Spin–orbit coupling more than halves the gap in r²SCAN+rVV10, so these values, which leave it out, may be far off.", "The remaining notes are on the crystal's structure and ground state.", "Learned potentials relaxed some other structures of this formula and put them higher, and DFT didn't calculate them, so one may still be lower."]}, "run_times": {"this_property": ["r²SCAN+rVV10 relaxation in a fixed cell, 5 runs (5 atoms, 338 k-points): from 10 s (1 step) to 22 s (3 steps) on 16 vCPUs, summing to 86 s.", "r²SCAN+rVV10 single point with band energies, 3 runs (5 atoms, 169 k-points, bands at 34 k-points): 7 to 24 s each on 4 vCPUs (AMD EPYC), summing to 40 s.", "Together these used 26 vCPU-minutes."]}}